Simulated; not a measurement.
{"formula": "C12H24Si3", "space_group": "Fdd2", "property": "refractive index and optical absorption", "method": {"name": "r²SCAN+rVV10 by independent particles, moved to HSE06's gap, without excitons, local fields, phonons or spin–orbit coupling", "program": "dft", "known_error": "In our tests on three crystals of molecules or rare-gas atoms the refractive index was 6 to 9% too high, partly because their relaxed cells are denser than the measured ones."}, "notes": ["The onsets rest on HSE06's gap, which is too narrow in such crystals, and leave out excitons, which lower a real edge and so take back much of that error, or reverse it. In our two tests, that gap lay 0.3 and 0.4 eV above the measured edge of absorption.", "Coordinates of k are in the reciprocal axes of the conventional cell.", "The remaining notes are on the crystal's structure and ground state.", "In a crystal of molecules, the gap in r²SCAN+rVV10 was typically 35 to 45% narrower than by G₀W₀ in our tests."], "values": {"refractive_index_at_long_wavelengths": 1.61, "electronic_permittivity": 2.6, "refractive_index_at_589_nm": 1.64, "refractive_index_at_589_nm_by_polarisation": {"along a": 1.66, "along b": 1.61, "along c": 1.63}, "birefringence_at_long_wavelengths": 0.048, "birefringence_at_589_nm": 0.054, "abbe_number": 37, "onset_of_direct_absorption_at_1_per_μm_eV": 5.95, "onset_above_band_gap_eV": 0.08, "onset_of_direct_absorption_at_10_per_μm_eV": 5.96, "direct_absorption_at_589_nm_per_μm": 0, "efficiency_of_an_ideal_solar_cell_0.5_μm_thick_by_direct_absorption_percent": 0.0}, "structure": {"cell": {"a": 18.302, "b": 30.57, "c": 5.721}, "sites": [["Si", "8a", 0, 0, 0], ["Si", "16b", 0.0657, 0.1753, 0.7759], ["C", "16b", -0.006, 0.1563, 0.984], ["C", "16b", 0.0269, 0.2129, 0.5512], ["C", "16b", 0.0459, 0.0416, 0.1867], ["C", "16b", 0.0672, 0.4732, 0.3109], ["C", "16b", 0.1137, 0.4548, 0.1935], ["C", "16b", 0.1098, 0.127, 0.636], ["H", "16b", 0.0046, 0.0588, 0.2898], ["H", "16b", 0.0067, 0.243, 0.631], ["H", "16b", 0.019, 0.3027, -0.038], ["H", "16b", 0.0186, 0.141, 0.1375], ["H", "16b", 0.0411, 0.3171, 0.544], ["H", "16b", 0.0404, 0.3682, 0.3988], ["H", "16b", 0.0676, 0.2212, 0.4188], ["H", "16b", 0.0686, 0.1058, 0.5572], ["H", "16b", 0.0764, 0.0655, 0.084], ["H", "16b", 0.0831, 0.0256, 0.3094], ["H", "16b", 0.1023, 0.3869, 0.7486], ["H", "16b", 0.1098, 0.3575, 0.0132]], "relaxed_in": "r²SCAN+rVV10", "starting_structure": "a measured one from the Crystallography Open Database"}, "ground_state": {"method": "r²SCAN+rVV10", "program": "dft", "energy_above_hull_meV_per_atom": 142, "magnetic_order": "none"}, "notes_on_the_results": {"notes": ["Every transition is moved up by 0.93 eV, which makes the least direct gap 5.95 eV, as in HSE06. The band gap in HSE06 is 5.87 eV, and without phonons nothing is absorbed between the two.", "The transition across r²SCAN+rVV10's least direct gap, at a point near k = (0.83, 0, 0), is allowed: its Kane energy 2|p|²/m is 1.59 eV, as a mean over polarisations (2.9 along a, 1.9 along b and 0.03 along c). Several states lie at each end, and the Kane energy is summed over those at one end.", "The polarisations' onsets lie close together: their spread, from where one reaches 1 per μm to where all do, is 0.05 eV.", "Up to 13 eV, the mean ε₂, smoothed by 0.1 eV, has 5 peaks, of which the lowest in energy and the most prominent are 4.0 at 6.3 eV, 2.8 at 7.1 eV, 1.3 at 8.8 eV and 3.7 at 12.4 eV.", "The remaining notes are on the crystal's structure and ground state.", "Its volume ends 8% smaller than in the measured structure from which it began. The calculation leaves out thermal and zero-point expansion."]}, "run_times": {"this_property": ["HSE06 single point with band energies (78 atoms, 10 k-points, bands at 5 k-points): 32 s on 32 vCPUs (AMD EPYC).", "r²SCAN+rVV10 single point with independent-particle optics (78 atoms, 20 k-points, 10-point k-mesh for the optics, 275 bands, k·p interpolation between the k-points): 57 s on 16 vCPUs (AMD EPYC).", "r²SCAN+rVV10 single point with independent-particle optics (78 atoms, 20 k-points, 1 k-point for the optics, 128 empty bands): 50 s on 16 vCPUs (Intel Xeon).", "Together these used 46 vCPU-minutes."]}}